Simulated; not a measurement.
{"formula": "PdAsSe", "space_group": "P2_13", "property": "electron–phonon coupling and superconductivity", "method": {"name": "Harmonic phonons and their coupling to the electrons by linear response in r²SCAN, without spin–orbit coupling, and then the isotropic Eliashberg equations, with an assumed μ* of 0.13, the conventional value (arXiv:cond-mat/9604124), which we take at the phonons' root mean square energy", "program": "dft", "known_error": "In our tests on 39 superconductors it gave 0.3 to 5.5 times the measured transition temperature, and typically 1.3 times, on 20 its λ was typically 1.5 times the value inferred from experiment, and a few metals that hardly superconduct, or don't, got transitions of up to 12 K."}, "notes": ["The mesh of phonons stands for a supercell 12 Å wide. The electrons' smearing of 0.4 eV, with which the phonons were calculated, can hide a weak charge-density wave. For the sums over the Fermi surface, the phonons and their coupling were interpolated onto a much denser mesh.", "Our own script gets the gap at 0 K, which is Δ and not 2Δ, from the isotropic transition by Mitrović's fit, the coherence length from that gap, and the penetration depth from λ and the plasma energy, as means over directions for a crystal without defects."], "caution": "Some of these results are doubtful; see the notes after them.", "values": {"electron_phonon_coupling_lambda": 0.49, "lambda_by_the_element_that_moves": {"Pd": 0.17, "As": 0.14, "Se": 0.18}, "three_lowest_branches_share_of_lambda_percent": 14, "most_strongly_coupled_share_of_the_zone_that_gives_half_of_lambda_percent": 47, "superconducting_temperature_K": 1.1, "superconducting_temperature_at_other_mu_star_K": {"0.10": 1.9, "0.16": 0.54}, "superconducting_temperature_anisotropic_K": 1.2, "superconducting_temperature_by_mcmillans_formula_K": 1.3, "superconducting_temperature_by_allen_and_dynes_formula_K": 1.3, "superconducting_gap_meV": 0.17, "gap_spread_percent": 35, "london_penetration_depth_nm": 67, "coherence_length_nm": 330, "sommerfeld_coefficient_with_phonon_enhancement_mJ_per_K2_per_mol_of_formula_units": 6.7, "states_of_both_spins_at_fermi_level_per_eV_per_atom": 0.64, "plasma_energy_eV": 3.6, "root_mean_square_fermi_speed_1e6_m_per_s": 0.39, "coupling_weighted_logarithmic_mean_phonon_energy_meV": 16, "coupling_weighted_root_mean_square_phonon_energy_meV": 19, "lambda_times_mean_square_phonon_energy_meV2": 170, "phonon_energy_below_which_half_of_lambda_lies_meV": 17, "highest_phonon_energy_meV": 30}, "structure": {"cell": {"a": 6.142}, "sites": [["Pd", "4a", 0.2422, 0.2422, 0.2422], ["As", "4a", 0.6348, 0.6348, 0.6348], ["Se", "4a", 0.8628, 0.8628, 0.8628]], "relaxed_in": "r²SCAN", "starting_structure": "a measured one from the Crystallography Open Database"}, "ground_state": {"method": "r²SCAN", "program": "dft", "energy_above_hull_meV_per_atom": 0, "magnetic_order": "none"}, "notes_on_the_results": {"notes": ["The density of states is averaged over much less than 0.1 eV, and a mean over that range differs from it.", "The anisotropic transition temperature is from equations that let the gap vary over the Fermi surface, and follow the density of states away from the Fermi level. At a quarter of that temperature, the middle 90% of the states at the Fermi level have gaps of 0.14 to 0.20 meV, a spread of 35% of their mean.", "With an eighth of the points on the mesh for the Fermi surface, λ comes out 15% lower, and the transition 0.7 K lower. That is usually mostly the coarser mesh's own error, and no error bar. The full mesh's density of states is within 3% of the converged one. There were 2 runs, in which the phonons' mesh, the k-points and the Fermi surface's mesh stood for supercells of the following widths. At 12, 37 and 86 Å, the Fermi surface wasn't well resolved, and λ was 0.61. The run at 12, 37 and 123 Å gave this result. The phonons' own mesh wasn't refined.", "The Fermi level lies on a narrow peak, where the density of states is 46% above its mean over about 0.2 eV either way. The smeared phonons don't feel that peak, and scattering would wash it out, so λ may be too high. Spin fluctuations are left out, and if they are strong here they would lower the transition, or remove it.", "The remaining notes are on the crystal's structure and ground state.", "Learned potentials relaxed some other structures of this formula and put them higher, and DFT didn't calculate them, so one may still be lower."]}, "run_times": {"this_property": ["r²SCAN single point, 2 runs (12 atoms): 10 s (54 k-points) and 24 s (432 k-points) on 4 vCPUs (AMD EPYC).", "r²SCAN relaxation (12 atoms, 250 k-points, 2 steps): 11 s on 16 vCPUs (AMD EPYC).", "r²SCAN DFPT electron–phonon coupling with its ground state, Boltzmann resistivity and Eliashberg equations, 2 runs (12 atoms, 6×6×6 k-mesh, 2×2×2 q-mesh): 39 min (20×20×20 fine k- and q-mesh) and 53 min (14×14×14 fine k- and q-mesh) on 60 vCPUs (AMD EPYC).", "Together these used 92 vCPU-hours."]}}